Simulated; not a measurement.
{"material": "P-3m1 SiTe₂(10-10) on I4/mcm Nb₅Ge₃(211)", "family": "joints between two conductors", "design": {"substrate": "Nb5Ge3", "film": "SiTe2", "fit": 1}, "method": "One abrupt interface between two stoichiometric slabs in vacuum, at 0 K, with the film strained to the substrate. Indices are on the axes of each space group's standard setting. Each crystal was relaxed beforehand in r²SCAN+rVV10 in VASP. The learned potential PET-MAD ranked its faces and endings, and with D3 chose the arrangement, and but for magnetic metals and some other magnets set the film's thinning and inner displacements and each slab's far face, which DFT holds as they are. r²SCAN+rVV10 in our DFT code (PAW, 480 eV, dipole correction) relaxed up to 6 Å on each side of the interface, and the same atoms of each slab alone, for up to three pairs of endings. The values are those of the pair with the highest work of separation less the cost of its two cuts, which is the potential's less what the bare slabs gain in DFT.", "check_against_measurements": {"summary": "The works were compared with published values for 30 pairs. The 6 pairs of solid elements, whose values rest on estimated surface energies, were 0.27 J/m² off (root mean square), but the 24 of a metal on a carbide, nitride or boride, mostly measured as liquid drops and then raised by 28% (the median by which the solid metals' calculated surface energies exceed their liquids' measured surface tensions), were 1.3 J/m² too high on average, and their differences hardly beat predicting none (1.15 against 1.26 J/m²). The work functions of 41 faces, nearly all of elements, were 0.31 eV off, and 0.11 eV too low on average. Works between other compounds, and the distance, are unchecked. About a fifth of the library was added after this comparison: most of its magnets, ordered alloys and semimetals, every crystal of over 24 atoms, and those with Pr, Nd or a noble gas.", "properties": {"work of separation": {"bar": "missed, with an error in a change of 1.18 J/m², against a bar of 0.45 and 1.44 for predicting no change", "least_change_taken_as_resolved": "1.45 J/m²"}, "contact potential": {"bar": "missed, with an error in a change of 0.41 eV, against a bar of 0.30 and 0.82 for predicting no change", "least_change_taken_as_resolved": "0.45 eV"}}}, "warnings": ["Nothing tests how far the two crystals would react in time, or whether this interface could be grown. Other faces, endings or oxygen contents can give very different values."], "caution": "Some of these results are doubtful; see the notes after them.", "substrate": {"formula": "Nb5Ge3", "space_group": "I4/mcm", "lattice_lengths_A": [10.162, 10.162, 5.123], "face": "(211)", "cells_in_the_ending": 1, "outer_planes_before_relaxing": "NbGe₂, Nb₃ at 0.8 Å, Nb₃ at 1.5 Å, NbGe₂ at 2.1 Å", "on_the_relaxed_bare_face": "each element's outermost atom lies at a depth of 0.0 Å for Ge and 0.2 Å for Nb", "bare_work_function_eV": 4.36}, "film": {"formula": "SiTe2", "space_group": "P-3m1", "lattice_lengths_A": [3.786, 3.786, 6.783], "face": "(10-10)", "cells_in_the_ending": 1, "outer_planes_before_relaxing": "Te, Si at 1.1 Å, Te at 2.2 Å", "on_the_relaxed_bare_face": "each element's outermost atom lies at a depth of 0.0 Å for Te and 1.5 Å for Si", "note": "The lattice lengths are the unstrained crystal's, and the bare levels the strained film's.", "bare_work_function_eV": 4.69}, "fit": "3 cells of SiTe₂(10-10) on 1 of Nb₅Ge₃(211), with [1-213] along [1-1-1], in 77.8 Å² and 100 atoms; the film is strained by +3.6% and −2.5% in the plane and −0.1% along its normal", "values": {"work_of_separation_J_per_m2": 2.62, "shortest_distance_across_A": 2.61, "contact_potential_eV": 0.33}, "standard_errors": {}, "definitions": {"work_of_separation_J_per_m2": "The energy to part the interface into two relaxed slabs, with the film still strained.", "shortest_distance_across_A": "The shortest distance between an atom of the substrate and one of the film.", "contact_potential_eV": "The film's work function less the substrate's, on the bare faces that join."}, "search": ["the learned potential PET-MAD, with D3's dispersion, relaxed 48 placings of 3 pairs of endings, and has a work of separation of 2.77 J/m² for this one", "Nb₅Ge₃ ends, before relaxing and in one cell of its face, in NbGe₂, Nb₃ at 0.8 Å, Nb₃ at 1.5 Å, NbGe₂ at 2.1 Å", "SiTe₂ ends, before relaxing and in one cell of its face, in Te, Si at 1.1 Å, Te at 2.2 Å"], "other_endings": ["in the same DFT with Nb₅Ge₃ ending in NbGe, NbGe₂ at 0.7 Å, Nb₃ at 1.3 Å, Nb₃ at 2.1 Å (the cut goes through a plane of Nb₂Ge₂, and leaves it partly filled, with NbGe), which ranks 0.52 J/m² behind: contact potential +0.36 eV and work of separation 2.00 J/m², with a bare work function of 4.33 eV for Nb₅Ge₃ and Si–Ge nearest across (its joined cell's furthest atom, of Te, moved 2.21 Å; less sure, for a rearranged joined cell, the start of a reaction or of mixing and a slab that may have changed form)", "in the same DFT with Nb₅Ge₃ ending in Nb₂Ge₂, NbGe₂ at 0.8 Å, Nb₃ at 1.4 Å, Nb₃ at 2.1 Å, which ranks 0.72 J/m² behind: contact potential +0.60 eV and work of separation 1.90 J/m², with a bare work function of 4.09 eV for Nb₅Ge₃ and Si–Nb nearest across (its joined cell's furthest atom, of Te, moved 3.00 Å; less sure, for a rearranged joined cell and the start of a reaction or of mixing)"], "bonding": "shortest distance across 2.61 Å (Si–Nb, the film's atom first); contacts within 1.17 times their covalent radii and 0.7 Å of both atoms' shortest: Si–Nb 3.9 per nm² at 2.61–2.75 Å, Te–Nb 16.7 per nm² at 2.74–3.13 Å", "structure": {"cell_A": [[7.628, 0.0, 0.0], [2.58, 10.199, 0.0], [0.0, 0.0, 40.32]], "symbols": "Nb Ge Ge Nb Ge Nb Ge Nb Nb Nb Nb Nb Nb Nb Ge Ge Nb Ge Ge Nb Ge Nb Ge Nb Nb Nb Nb Nb Nb Nb Ge Ge Nb Ge Ge Nb Ge Nb Ge Nb Nb Nb Nb Nb Nb Nb Ge Ge Nb Ge Ge Nb Ge Nb Ge Nb Nb Nb Nb Nb Nb Nb Ge Ge Te Si Te Te Si Te Te Si Te Te Si Te Te Si Te Te Si Te Te Si Te Te Si Te Te Si Te Te Si Te Te Si Te Te Si Te", "substrate_atoms": 64, "positions_from_the_learned_potential_A": [[2.26, 0.27, 7.16], [7.57, 1.56, 7.16], [8.46, 5.14, 7.03], [6.2, 6.51, 7.29], [3.9, 7.91, 7.57], [8.84, 7.91, 7.71], [3.86, 2.65, 7.58], [6.3, 3.77, 8.18], [3.29, 5.27, 8.19], [5.4, 0.53, 8.42], [1.43, 3.07, 8.85], [6.09, 8.54, 9.07], [3.16, 10.01, 9.17], [8.13, 6.12, 9.47], [3.02, 1.01, 9.52], [5.43, 5.71, 9.82], [3.31, 7.27, 10.27], [8.54, 8.61, 10.31], [6.82, 1.82, 10.32], [4.43, 3.08, 10.35], [2.3, 4.62, 10.88], [7.27, 4.33, 11.17], [4.75, 9.42, 11.22], [4.61, 0.33, 11.58], [1.58, 1.84, 11.62], [6.33, 7.31, 11.83], [9.91, 9.81, 12.28], [4.43, 5.09, 12.47], [9.05, 6.62, 12.49], [6.39, 2.61, 12.89], [3.87, 7.71, 12.89], [3.73, 2.32, 13.18], [1.59, 3.88, 13.67], [6.82, 5.14, 13.73], [7.68, 8.56, 13.75], [5.29, 9.82, 13.81], [0.57, 1.18, 14.3], [5.53, 0.91, 14.61], [3.01, 5.98, 14.56], [5.47, 7.07, 14.96], [2.44, 8.61, 15.0], [4.59, 3.89, 15.2], [8.21, 6.41, 15.66], [2.7, 1.66, 15.9], [7.35, 3.16, 15.92], [7.25, 9.38, 16.29], [2.13, 4.26, 16.25], [4.56, 9.04, 16.57], [7.53, 0.46, 17.1], [5.14, 1.71, 17.19], [5.96, 5.07, 17.17], [3.58, 6.43, 17.11], [9.07, 8.0, 17.74], [6.39, 7.58, 17.92], [1.3, 2.56, 18.15], [3.74, 3.74, 18.28], [8.4, 5.19, 18.34], [2.88, 0.38, 18.5], [6.52, 2.83, 19.29], [3.57, 8.46, 19.3], [8.25, 10.04, 19.33], [5.44, 5.76, 19.73], [0.5, 0.77, 19.83], [2.9, 5.87, 19.67], [2.78, 7.85, 33.29], [4.22, 6.45, 31.76], [8.21, 3.39, 30.8], [2.91, 6.45, 29.58], [3.62, 9.1, 28.54], [7.57, 4.65, 27.47], [2.14, 8.33, 26.37], [4.36, 7.37, 25.36], [0.73, 2.84, 23.98], [2.64, 6.47, 23.24], [3.08, 8.68, 21.92], [7.71, 4.82, 21.01], [4.47, 4.45, 33.29], [5.9, 3.05, 31.76], [4.85, 10.19, 30.8], [4.59, 3.05, 29.58], [5.3, 5.7, 28.54], [1.62, 1.25, 27.47], [3.82, 4.93, 26.37], [6.14, 4.03, 25.35], [4.67, 9.72, 23.81], [4.65, 3.21, 23.36], [4.86, 5.57, 22.28], [3.98, 2.03, 20.46], [6.15, 1.05, 33.29], [2.54, 9.85, 31.76], [6.53, 6.79, 30.8], [8.86, 9.85, 29.58], [6.98, 2.3, 28.54], [5.88, 8.05, 27.47], [5.5, 1.53, 26.37], [0.2, 0.62, 25.42], [6.52, 6.48, 24.1], [8.57, 9.95, 22.48], [6.76, 2.22, 21.98], [6.11, 8.44, 20.52]], "relaxed_positions_A": [[2.26, 0.27, 7.16], [7.57, 1.56, 7.16], [8.46, 5.14, 7.03], [6.2, 6.51, 7.29], [3.9, 7.91, 7.57], [8.84, 7.91, 7.71], [3.86, 2.65, 7.58], [6.3, 3.77, 8.18], [3.29, 5.27, 8.19], [5.4, 0.53, 8.42], [1.43, 3.07, 8.85], [6.09, 8.54, 9.07], [3.16, 10.01, 9.17], [8.13, 6.12, 9.47], [3.02, 1.01, 9.52], [5.43, 5.71, 9.82], [3.31, 7.27, 10.27], [8.54, 8.61, 10.31], [6.82, 1.82, 10.32], [4.43, 3.08, 10.35], [2.3, 4.62, 10.88], [7.27, 4.33, 11.17], [4.75, 9.42, 11.22], [4.61, 0.33, 11.58], [1.58, 1.84, 11.62], [6.33, 7.31, 11.83], [9.91, 9.81, 12.28], [4.43, 5.09, 12.47], [9.05, 6.62, 12.49], [6.39, 2.61, 12.89], [3.87, 7.71, 12.89], [3.73, 2.32, 13.18], [1.59, 3.88, 13.67], [6.82, 5.14, 13.73], [7.68, 8.56, 13.75], [5.29, 9.82, 13.81], [0.57, 1.18, 14.3], [5.53, 0.9, 14.61], [3.01, 5.98, 14.56], [5.46, 7.08, 14.97], [2.44, 8.6, 15.01], [4.61, 3.9, 15.2], [8.2, 6.4, 15.69], [2.72, 1.66, 15.89], [7.37, 3.16, 15.94], [7.24, 9.39, 16.31], [2.14, 4.26, 16.26], [4.57, 9.06, 16.55], [7.52, 0.46, 17.1], [5.15, 1.74, 17.18], [5.97, 5.12, 17.15], [3.58, 6.42, 17.13], [9.06, 8.03, 17.73], [6.36, 7.61, 17.95], [1.31, 2.57, 18.15], [3.76, 3.74, 18.28], [8.43, 5.21, 18.33], [2.86, 0.4, 18.52], [6.52, 2.83, 19.31], [3.58, 8.46, 19.3], [8.2, 10.01, 19.33], [5.45, 5.73, 19.74], [0.47, 0.77, 19.83], [2.91, 5.87, 19.75], [2.78, 7.84, 33.32], [4.22, 6.45, 31.78], [8.21, 3.39, 30.82], [2.91, 6.45, 29.6], [3.61, 9.09, 28.56], [7.56, 4.65, 27.49], [2.13, 8.32, 26.39], [4.35, 7.37, 25.35], [0.7, 2.82, 23.95], [2.66, 6.44, 23.27], [3.07, 8.64, 21.9], [7.72, 4.82, 20.98], [4.46, 4.44, 33.32], [5.9, 3.05, 31.78], [4.84, 10.19, 30.82], [4.59, 3.05, 29.6], [5.3, 5.69, 28.56], [1.62, 1.25, 27.49], [3.82, 4.92, 26.39], [6.13, 4.01, 25.35], [4.64, 9.69, 23.81], [4.62, 3.16, 23.36], [4.87, 5.55, 22.28], [4.01, 2.03, 20.46], [6.15, 1.04, 33.32], [2.54, 9.85, 31.78], [6.53, 6.79, 30.82], [8.85, 9.85, 29.6], [6.98, 2.3, 28.56], [5.88, 8.05, 27.49], [5.5, 1.52, 26.39], [0.18, 0.6, 25.43], [6.53, 6.44, 24.1], [8.54, 9.9, 22.45], [6.73, 2.16, 21.97], [6.07, 8.38, 20.58]], "largest_force_eV_per_A": 0.02}, "notes_on_the_results": {"warnings": ["The joined cell has rearranged, moving an atom of Te in SiTe₂ by 2.6 Å, and another search could end elsewhere.", "The crystals have begun to react or mix, and the values include that. These atoms have lost at least half of their shortest bonds to their own crystal, and are bonded to the other: 1 Te of SiTe₂ (from Si to Nb)."]}, "run_times": ["structure search with the learned potential PET-MAD and D3 (100 atoms): 288 s on 16 vCPUs (AMD EPYC).", "r²SCAN+rVV10 relaxation of a slab in our DFT code, 7 runs (36 to 100 atoms): 39 to 224 s each on 16 vCPUs (AMD EPYC).", "r²SCAN+rVV10 single point of a slab in our DFT code, 7 runs (36 to 100 atoms): 45 to 249 s each on 16 vCPUs (AMD EPYC, Intel Xeon)."]}